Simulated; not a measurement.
{"formula": "TiPd3Pt6", "space_group": "P2_1/m", "property": "relaxed structure and formation energy", "method": {"name": "r²SCAN", "program": "our DFT code", "known_error": "On alloys and other crystals with few anions or none in our tests, it missed measured formation enthalpies by 0.05 eV per atom and volumes by 1.5% on average. Its competing phases and elements may have used any of our builds. Put on one zero, their energies agreed within 0.13 meV per atom in nine of ten, but about one magnetic run in fifty ended in another state."}, "notes": ["A learned potential took the relaxation's first steps, and DFT finished it. No distortion of lower symmetry was looked for, except any that an order of spins or orbitals brings, so the crystal may be unstable against one.", "The values with spin–orbit coupling rest on a further run, with no atom moved. All the others leave it out. In our tests on six compounds, our DFT code and VASP differed by 0.01 eV per atom on average in the coupling's effect on the formation energy.", "The hull is built from a list of measured and predicted phases of these elements, in the same method. Most of those were relaxed by a learned potential and then loosely by DFT, which in a few left the potential's cell as it was.", "In our tests the cohesive energies of 22 transition metals missed by 0.4 eV per atom on average, and a compound carries its elements' errors in proportion.", "The states at the Fermi level are averaged over about 0.1 eV.", "A label such as Pd1 counts that element's sites, in the structure's order.", "The formation energy is relative to ω-Ti (lower in r²SCAN than its usual form), fcc Pd (ferromagnetic in r²SCAN, unlike the real metal; the moments lower that metal by about 10 meV per Pd atom) and fcc Pt.", "Our list of phases has no other structure of this formula, so none was compared."], "structure": {"cell": {"a": 8.772, "b": 3.902, "c": 8.849, "beta": 90.45}, "sites": [["Ti", "2e", 0.0609, 0.25, 0.3819], ["Pd", "2e", 0.2501, 0.25, 0.9915], ["Pd", "2e", 0.4502, 0.25, 0.5999], ["Pd", "2e", 0.651, 0.25, 0.2063], ["Pt", "2e", 0.1363, 0.25, 0.6861], ["Pt", "2e", 0.3471, 0.25, 0.3004], ["Pt", "2e", 0.5521, 0.25, 0.9026], ["Pt", "2e", 0.7638, 0.25, 0.5024], ["Pt", "2e", 0.8494, 0.25, 0.7981], ["Pt", "2e", 0.9514, 0.25, 0.1043]], "relaxed_in": "r²SCAN", "before_relaxation": {"source": "a calculated one from the Alexandria database", "space_group": "P2_1/m", "cell": {"a": 8.838, "b": 3.937, "c": 8.911, "beta": 90.5}, "sites": [["Ti", "2e", 0.0606, 0.25, 0.3826], ["Pd", "2e", 0.25, 0.25, 0.9925], ["Pd", "2e", 0.45, 0.25, 0.5999], ["Pd", "2e", 0.6514, 0.25, 0.2059], ["Pt", "2e", 0.1357, 0.25, 0.6866], ["Pt", "2e", 0.3472, 0.25, 0.3012], ["Pt", "2e", 0.5519, 0.25, 0.9022], ["Pt", "2e", 0.7646, 0.25, 0.5017], ["Pt", "2e", 0.8491, 0.25, 0.7974], ["Pt", "2e", 0.9514, 0.25, 0.1043]]}}, "values": {"formation_energy_eV_per_atom": -0.394, "energy_above_hull_meV_per_atom": 25, "cohesive_energy_eV_per_atom": 5.5, "band_gap_eV": 0.0, "states_at_fermi_level_per_eV_per_atom": 1.03, "unenhanced_sommerfeld_coefficient_mJ_per_K2_per_mol_of_atoms": 2.43, "density_g_per_cm3": 16.86, "volume_Å3_per_atom": 15.14, "magnetic_order": "none", "formation_energy_with_spin_orbit_eV_per_atom": -0.383, "band_gap_with_spin_orbit_eV": 0.0, "states_at_fermi_level_with_spin_orbit_per_eV_per_atom": 1.0, "dimensions_of_bonding": 3, "is_polar": false, "nearest_neighbours_Å": {"Ti–Pt": 2.62, "Pt–Pt": 2.71, "Pd–Pd": 2.75, "Pd–Pt": 2.76}, "neighbours": {"Ti": "10 Pt at 2.62 to 2.82 Å and 2 Ti at 3.06 Å [cuboctahedron]", "Pd1": "10 Pt at 2.76 to 2.87 Å and 2 Pd at 2.76 Å [cuboctahedron]", "Pd2 and Pd3": "4 Pd at 2.75 to 2.78 Å and 8 Pt at 2.78 to 2.89 Å [cuboctahedron]", "Pt1": "3 Ti (2 at 2.67 and 1 at 2.77 Å), 5 Pt (1 at 2.71, 2 at 2.72 and 2 at 2.80 Å) and 4 Pd (3 at 2.86 and 1 at 2.87 Å) [cuboctahedron]", "Pt2": "1 Ti at 2.62 Å, 6 Pt (2 at 2.74 and 4 at 2.80 Å) and 5 Pd at 2.78 to 2.86 Å [cuboctahedron]", "Pt3": "5 Pt (2 at 2.76, 1 at 2.77 and 2 at 2.80 Å) and 7 Pd (3 at 2.77, 2 at 2.81 and 2 at 2.82 Å) [cuboctahedron]", "Pt4": "3 Ti (2 at 2.68 and 1 at 2.82 Å), 5 Pt (3 at 2.72 and 2 at 2.80 Å) and 4 Pd (1 at 2.79, 2 at 2.85 and 1 at 2.89 Å) [cuboctahedron]", "Pt5": "2 Ti at 2.64 Å, 8 Pt at 2.71 to 2.85 Å and 2 Pd at 2.84 Å [cuboctahedron]", "Pt6": "1 Ti at 2.63 Å, 7 Pt at 2.75 to 2.85 Å and 4 Pd (2 at 2.76, 1 at 2.79 and 1 at 2.81 Å) [cuboctahedron]"}, "shortest_distances_of_other_pairs_Å": {"Ti–Pd": 3.84}, "lowest_mixture_of_other_formulas": [{"formula": "TiPt8", "space_group": "I4/mmm", "share_of_atoms": 0.508, "formation_energy_eV_per_atom": -0.487, "structure_is_from": "the Materials Project"}, {"formula": "TiPd4Pt3", "space_group": "Immm", "share_of_atoms": 0.349, "formation_energy_eV_per_atom": -0.484, "structure_is_by_analogy": true}, {"formula": "Pd7Pt", "space_group": "Fm-3m", "share_of_atoms": 0.144, "formation_energy_eV_per_atom": -0.015, "structure_is_from": "Alexandria"}], "energy_above_that_mixture_meV_per_atom": 25}, "notes_on_the_results": {"notes": ["No lower state came from starting with parallel or opposed spins."]}, "run_times": {"relaxation_and_ground_state": ["The learned potential PET-MAD, first guess at the structure, which DFT may not use (20 atoms): 13 s on 4 vCPUs (AMD EPYC).", "Our DFT code, r²SCAN single point (20 atoms, 36 k-points, spin-polarised): 55 s on 4 vCPUs (Intel Xeon).", "Our DFT code, r²SCAN single point, 19 runs: from 9 s (20 atoms, 96 k-points, light settings) to 84 s (40 atoms, 54 k-points, spin-polarised, light settings) on 16 vCPUs (Intel Xeon), summing to 12 min.", "Our DFT code, r²SCAN relaxation (20 atoms, 126 k-points, 5 steps): 24 s on 16 vCPUs (Intel Xeon).", "Our DFT code, r²SCAN single point with band energies (20 atoms, 168 k-points, bands at 226 k-points): 58 s on 16 vCPUs (Intel Xeon).", "Our DFT code, r²SCAN single point with density of states (20 atoms, 72 k-points, 576-point k-mesh for the density of states): 30 s on 16 vCPUs (Intel Xeon).", "Our DFT code, r²SCAN+SOC single point with density of states (20 atoms, 72 k-points, 576-point k-mesh for the density of states): 2.5 min on 16 vCPUs (Intel Xeon).", "Together these used 4.4 vCPU-hours."]}}